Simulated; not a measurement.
{"formula": "NaCrVSe4", "space_group": "Pm", "property": "orbital make-up of the electronic states", "method": {"name": "r²SCAN, with Löwdin's projections of the states", "program": "our DFT code", "known_error": "In our tests on 61 crystals, our DFT code and VASP agreed within 0.05 eV on a centre and 1 point on a share nine times in ten, but another choice of orbitals often changes a share by 10 to 60% of itself, and typically moves a centre by 0.1 eV, or by 0.3 for an early metal's d and 0.7 for a metal's p."}, "notes": ["Our DFT code projects the states on free atoms' orbitals, made orthogonal by Löwdin's method, and our own script averages over energy, so counts and shares are approximate.", "A shell's centre is the mean energy of the middle 80% of its filled states, over all its element's atoms, and its marks are the means around their 10% and 90% points. Its count includes its share of the bonds, so a formally empty shell has one too.", "Energies are from the valence-band top, and states are counted down to −17 eV. A shell may have gaps between its marks, so its centre is a mean and needn't be a level. Weight in a distant band can pull a mark far out, and the centre too.", "The shares of the highest filled and the lowest empty state are means over any states that are degenerate with them. Those within 0.3 eV can differ, since a flatter band nearby can outweigh that state.", "The rest of the states lies in shells that aren't named, such as most elements' outer s, or in no orbital, as between the atoms. Most metals' empty p shells aren't projected on, so their neighbours' counts and shares take in part of that weight.", "These states are calculated without spin–orbit coupling, which would split Se 4p.", "The remaining notes are on the crystal's structure and ground state.", "r²SCAN can choose the wrong magnetic order, or give one to a crystal that really has none."], "caution": "The crystal's structure or ground state is in some doubt; see the notes after the results.", "structure": {"cell": {"a": 6.148, "b": 3.633, "c": 7.675, "beta": 110.05}, "sites": [["Na", "1a", 0, 0, 0], ["Cr", "1a", 0.1531, 0, 0.4937], ["V", "1b", 0.7022, 0.5, 0.4952], ["Se", "1a", 0.58, 0, 0.6748], ["Se", "1a", 0.7381, 0, 0.2785], ["Se", "1b", 0.0973, 0.5, 0.7093], ["Se", "1b", 0.2524, 0.5, 0.3065]], "relaxed_in": "r²SCAN", "starting_structure": "a calculated one, made by putting other elements into a structure from the Materials Project or the Crystallography Open Database and relaxing it with the learned potential PET-OMat"}, "values": {"filled_shells": {"Cr 3d": {"electrons_per_atom": 4.8, "centre_eV": -2.41, "lower_mark_eV": -5.0, "upper_mark_eV": -1.1}, "V 3d": {"electrons_per_atom": 3.7, "centre_eV": -2.11, "lower_mark_eV": -5.1, "upper_mark_eV": -0.3}, "Se 4p": {"electrons_per_atom": 4.6, "centre_eV": -2.9, "lower_mark_eV": -4.6, "upper_mark_eV": -1.1}}, "shares_within_0.3_eV_of_the_valence_band_top_percent": {"V 3d": 50, "Se 4p": 42, "Cr 3d": 5, "the rest": 2}, "shares_within_0.3_eV_of_the_conduction_band_bottom_percent": {"V 3d": 66, "Se 4p": 22, "Cr 3d": 8, "the rest": 4}, "shares_of_the_highest_filled_state_percent": {"Se 4p": 94, "V 3d": 4, "the rest": 1}, "shares_of_the_lowest_empty_state_percent": {"V 3d": 63, "Se 4p": 19, "Cr 3d": 13, "the rest": 5}, "other_spins_edge_below_the_valence_band_top_eV": 0.12, "other_spins_edge_above_the_conduction_band_bottom_eV": 0.94, "top_and_bottom_have_opposite_spins": true}, "ground_state": {"method": "r²SCAN", "program": "our DFT code", "energy_above_hull_meV_per_atom": 32, "magnetic_order": "ferromagnetic", "kind_of_order_is_decided_in_this_method": false}, "notes_on_the_results": {"notes": ["The remaining notes are on the crystal's structure and ground state.", "The magnetic order is undecided, since the lowest states are too close to rank with confidence.", "Calculated moments can open a gap as narrow as this crystal's in one that is really a metal, as r²SCAN's do in TaSe₂, though a real gap may also be wider."]}, "run_times": {"this_property": ["Our DFT code, r²SCAN single point with density of states (7 atoms, 300 k-points, 1,200-point k-mesh for the density of states, spin-polarised): 2.8 min on 16 vCPUs (Intel Xeon)."]}}